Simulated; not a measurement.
{"formula": "(C6H10N2)Br2", "space_group": "P-1", "property": "orbital make-up of the electronic states", "method": {"name": "r²SCAN+rVV10, with Löwdin's projections of the states", "program": "our DFT code", "known_error": "In our tests on 61 crystals, our DFT code and VASP agreed within 0.05 eV on a centre and 1 point on a share nine times in ten, but another choice of orbitals often changes a share by 10 to 60% of itself, and typically moves a centre by 0.1 eV, or by 0.3 for an early metal's d and 0.7 for a metal's p."}, "notes": ["Our DFT code projects the states on free atoms' orbitals, made orthogonal by Löwdin's method, and our own script averages over energy, so counts and shares are approximate.", "A shell's centre is the mean energy of the middle 80% of its filled states, over all its element's atoms, and its marks are the means around their 10% and 90% points. Its count includes its share of the bonds, so a formally empty shell has one too.", "What a shell has below the lowest energy that is counted, as in the 2s bands of N, O and F, is left out, so its count can be short.", "Energies are from the valence-band top, and states are counted down to −12 eV. A shell may have gaps between its marks, so its centre is a mean and needn't be a level. Weight in a distant band can pull a mark far out, and the centre too.", "The shares of the highest filled and the lowest empty state are means over any states that are degenerate with them. Those within 0.3 eV can differ, since a flatter band nearby can outweigh that state.", "The rest of the states lies in shells that aren't named, such as most elements' outer s, or in no orbital, as between the atoms.", "These states are calculated without spin–orbit coupling, which would split Br 4p.", "The remaining notes are on the crystal's structure and ground state.", "In a crystal of molecules, the gap in r²SCAN+rVV10 was typically 35 to 45% narrower than by G₀W₀ in our tests."], "values": {"filled_shells": {"C 2p": {"electrons_per_atom": 2.8, "centre_eV": -4.8, "lower_mark_eV": -9.6, "upper_mark_eV": -1.1}, "H 1s": {"electrons_per_atom": 0.6, "centre_eV": -6.72, "lower_mark_eV": -9.4, "upper_mark_eV": -3.1}, "N 2p": {"electrons_per_atom": 3.9, "centre_eV": -7.97, "lower_mark_eV": -9.6, "upper_mark_eV": -4.9}, "Br 4p": {"electrons_per_atom": 5.7, "centre_eV": -0.64, "lower_mark_eV": -1.3, "upper_mark_eV": -0.1}}, "shares_within_0.3_eV_of_the_valence_band_top_percent": {"Br 4p": 86, "C 2p": 10, "N 2p": 2, "H 1s": 1, "the rest": 1}, "shares_within_0.3_eV_of_the_conduction_band_bottom_percent": {"C 2p": 88, "H 1s": 4, "Br 4p": 1, "the rest": 7}, "shares_of_the_highest_filled_state_percent": {"Br 4p": 53, "C 2p": 42, "N 2p": 4, "the rest": 1}, "shares_of_the_lowest_empty_state_percent": {"C 2p": 88, "H 1s": 4, "Br 4p": 1, "the rest": 7}}, "structure": {"cell": {"a": 4.445, "b": 6.086, "c": 8.5, "alpha": 103.7, "beta": 103.68, "gamma": 101.77}, "sites": [["C", "2i", 0.057, 0.2201, 0.1157], ["C", "2i", 0.177, 0.8447, 0.0403], ["C", "2i", 0.2296, 0.0639, 0.1535], ["H", "2i", 0.1042, 0.391, 0.2065], ["H", "2i", 0.3161, 0.7261, 0.0731], ["H", "2i", 0.3693, 0.1653, 0.4173], ["H", "2i", 0.3664, 0.7023, 0.6619], ["H", "2i", 0.4017, 0.9882, 0.6689], ["N", "2i", 0.4728, 0.136, 0.3182], ["Br", "2i", 0.1919, 0.3063, 0.6393]], "relaxed_in": "r²SCAN+rVV10", "starting_structure": "a measured one from the Crystallography Open Database"}, "ground_state": {"method": "r²SCAN+rVV10", "program": "our DFT code", "energy_above_hull_meV_per_atom": 145, "magnetic_order": "none"}, "notes_on_the_results": {"notes": ["The remaining notes are on the crystal's structure and ground state.", "An estimate puts this formula's other structure higher. It rests on a stored DFT result in our DFT code's r²SCAN+D4, shifted by a fit to the scale of our DFT code's r²SCAN+rVV10. Only the shift depends on a structure that a learned potential relaxed."]}, "run_times": {"this_property": ["Our DFT code, r²SCAN+rVV10 single point with density of states (20 atoms, 120 k-points, 980-point k-mesh for the density of states): 45 s on 16 vCPUs (AMD EPYC)."]}}